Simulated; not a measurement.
{"formula": "EuMo6Se8", "space_group": "R-3", "property": "orbital make-up of the electronic states", "method": {"name": "r²SCAN, with Löwdin's projections of the states", "program": "our DFT code", "known_error": "In our tests on 61 crystals, our DFT code and VASP agreed within 0.05 eV on a centre and 1 point on a share nine times in ten, but another choice of orbitals often changes a share by 10 to 60% of itself, and typically moves a centre by 0.1 eV, or by 0.3 for an early metal's d and 0.7 for a metal's p."}, "notes": ["Our DFT code projects the states on free atoms' orbitals, made orthogonal by Löwdin's method, and our own script averages over energy, so counts and shares are approximate.", "A shell's centre is the mean energy of the middle 80% of its filled states, over all its element's atoms, and its marks are the means around their 10% and 90% points. Its count includes its share of the bonds, so a formally empty shell has one too.", "Energies are from the Fermi level, and states are counted down to −12 eV, or −17 for Eu 5d, Mo 4d and Se 4p. A shell may have gaps between its marks, so its centre is a mean and needn't be a level. Weight in a distant band can pull a mark far out, and the centre too.", "Densities of states are of both spins, and are converged to about 5%, except beside narrow peaks and in dips. Those at the Fermi level are averaged over about 0.1 eV, so beside a steep edge they take in its tail.", "The rest of the states lies in shells that aren't named, such as most elements' outer s, or in no orbital, as between the atoms. Most metals' empty p shells aren't projected on, so their neighbours' counts and shares take in part of that weight.", "The d shell of Eu is wide enough to take in part of the neighbours' states, so its weight in the filled states and at the Fermi level can be too high.", "These states are calculated without spin–orbit coupling, which would split Eu 4f and Se 4p.", "The remaining notes are on the crystal's structure and ground state.", "r²SCAN can make the volume of a compound of divalent Eu 5% too small.", "r²SCAN can choose the wrong magnetic order in a metal."], "caution": "The crystal's structure or ground state is in some doubt; see the notes after the results.", "values": {"filled_shells": {"Eu 5d": {"electrons_per_atom": 1.4, "centre_eV": null, "lower_mark_eV": null, "upper_mark_eV": -1.1}, "Eu 4f": {"electrons_per_atom": 6.8, "centre_eV": -0.3, "lower_mark_eV": -0.5, "upper_mark_eV": -0.1}, "Mo 4d": {"electrons_per_atom": 5.2, "centre_eV": -2.45, "lower_mark_eV": -6.0, "upper_mark_eV": -0.6}, "Se 4p": {"electrons_per_atom": 4.4, "centre_eV": -3.41, "lower_mark_eV": -5.3, "upper_mark_eV": -1.3}}, "states_at_the_fermi_level_per_eV_per_atom": 0.64, "mean_states_per_eV_per_atom_in_ranges_from_the_fermi_level": {"−1.5 to 0 eV": 1.02, "−0.3 to 0 eV": 1.17, "0 to 0.3 eV": 0.44, "0 to 1.5 eV": 0.093}, "shares_at_the_fermi_level_percent": {"Mo 4d": 38, "Eu 4f": 38, "Se 4p": 21, "Eu 5d": 1, "the rest": 3}, "states_at_the_fermi_level_per_eV_per_atom_of_its_element": {"Eu 5d": 0.099, "Eu 4f": 3.63, "Mo 4d": 0.61, "Se 4p": 0.25}}, "structure": {"cell": {"a": 9.598, "c": 12.063}, "sites": [["Eu", "3a", 0, 0, 0], ["Mo", "18f", 0.0146, 0.1666, 0.4083], ["Se", "6c", 0, 0, 0.243], ["Se", "18f", 0.0021, 0.3718, 0.2506]], "relaxed_in": "r²SCAN", "starting_structure": "a calculated one from the Materials Project"}, "ground_state": {"method": "r²SCAN", "program": "our DFT code", "energy_above_hull_meV_per_atom": 0, "magnetic_order": "antiferromagnetic", "kind_of_order_is_decided_in_this_method": false}, "notes_on_the_results": {"notes": ["Part of Eu 5d lies far down, among the s bands, which pull its lower mark down to −13.5 eV, and can pull its centre too, which comes out at −5.26 eV, so neither is given as a value.", "Within 1.5 eV of the Fermi level the density of states, per eV and atom and averaged over about 0.1 eV, is highest (1.84) at −0.30 eV. It stays above half of that from −0.47 to −0.12 eV. Unaveraged, it is under 0.002, as in a gap or a very light band, from about +0.33 to +1.43 eV.", "The remaining notes are on the crystal's structure and ground state.", "The magnetic order is undecided, since the lowest states are too close to rank with confidence.", "A distortion to a lower symmetry strains the crystal by up to 0.7% and shifts atoms by up to 0.03 Å, which is averaged out in the structure that is given.", "The ground state's Fermi level lies about 0.3 eV below a gap of about 1.1 eV, with 4 holes between them for every 30 atoms. r²SCAN puts europium's filled 4f states too high, which often closes a gap. In that functional the crystal's electrons nearly fill whole bands, so the real one may well be a semiconductor."]}, "run_times": {"this_property": ["Our DFT code, r²SCAN single point with density of states (30 atoms, 75 k-points, 500-point k-mesh for the density of states, spin-polarised): 9.9 min on 16 vCPUs (AMD EPYC)."]}}